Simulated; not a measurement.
{"formula": "PtSi3As2", "space_group": "P1", "property": "self-trapping of a carrier as a small polaron", "of": {"carrier": "hole"}, "method": {"name": "r²SCAN supercell at one k-point, searched from several distortions in PBEsol, with the carrier's self-interaction avoided by taking its energy from an orbital of the distorted, neutral cell and its forces from a run with a twentieth of it", "program": "VASP 6.6.1, with our DFT code for the permittivities", "known_error": "In 34 cases in oxides and halides, of which only three were free holes, it agreed with measurement on whether a carrier traps itself."}, "notes": ["A starting distortion around a single atom was calculated for Pt and Si, and for no other element. Much of the valence-band top lies on Pt.", "Only a few of the crystal's bonds and sites were distorted, so a trap elsewhere isn't ruled out.", "The values leave out spin–orbit coupling."], "structure": {"cell": {"a": 4.981, "b": 5.672, "c": 8.334, "alpha": 91.86, "beta": 93.25, "gamma": 108.06}, "sites": [["Pt", "1a", 0, 0, 0], ["Pt", "1a", 0.1417, 0.277, 0.428], ["Si", "1a", 0.1945, 0.7468, 0.8361], ["Si", "1a", 0.3239, 0.0518, 0.2341], ["Si", "1a", 0.4845, 0.312, 0.6563], ["Si", "1a", 0.7251, 0.6182, 0.102], ["Si", "1a", 0.8125, 0.2491, 0.1872], ["Si", "1a", 0.8188, 0.9044, 0.5021], ["As", "1a", 0.3373, 0.4081, 0.9124], ["As", "1a", 0.4394, 0.6853, 0.3144], ["As", "1a", 0.6402, 0.9866, 0.7515], ["As", "1a", 0.9402, 0.5613, 0.5942]], "relaxed_in": "r²SCAN", "starting_structure": "a calculated one from the Alexandria database"}, "values": {"trapping_energy_eV": 0.0}, "ground_state": {"method": "r²SCAN", "program": "our DFT code", "energy_above_hull_meV_per_atom": 0, "magnetic_order": "none"}, "notes_on_the_results": {"notes": ["The supercell has 48 atoms, and its images lie 10.0 Å apart. In that cell, at one mean-value k-point, away from Γ, VASP relaxed seven starting distortions with PBEsol, in which none bound the hole, and then the likeliest of them with r²SCAN. In r²SCAN, at that k-point, the undistorted cell's highest filled orbital is 40% on As, 30% on Pt and 29% on Si, counting only what lies within spheres about the atoms.", "No self-trapped hole was found. From the likeliest starting structure it spread too far to count as localised in both functionals, even when the forces that it exerts on the atoms were artificially increased. So the trapping energy is given as 0. A large polaron, wider than the cell, isn't ruled out.", "The remaining notes are on the crystal's structure and ground state.", "At its size, the gap in r²SCAN is typically 20 to 40% too narrow, by our tests, and can be under half the real one."]}, "run_times": {"this_property": ["Our DFT code, r²SCAN single point (12 atoms, 48 k-points): 9 s on 4 vCPUs (AMD EPYC).", "Our DFT code, r²SCAN DFPT Γ-point phonons, permittivity and Born charges with their ground state (12 atoms, 120 k-points, further k-points of its own for the field's response): 4.0 min on 16 vCPUs (AMD EPYC)."]}}